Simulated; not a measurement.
{"formula": "ReF6", "space_group": "Pnma", "property": "effective masses", "method": {"name": "r²SCAN+rVV10 without spin–orbit coupling or phonons, as the bare bands' conductivity masses, averaged over each edge's carriers at 300 K", "program": "The DFT code and BoltzTraP2 26.3.1"}, "notes": ["A carrier's mass is the harmonic mean over directions.", "The distance to the next band is the least at one k-point, among the states within 0.1 eV of the edge.", "A density-of-states mass is that of one band with both spins which would hold as many carriers.", "Spin–orbit coupling on its heavy atoms can change the masses markedly.", "The moments are held in their order, which a real crystal may have lost at 300 K. Another order, even of nearly the same energy, can halve or double a heavy mass.", "Coordinates of k are in the reciprocal axes of the conventional cell.", "The remaining notes are on the crystal's structure and ground state.", "Without a U, the gap in r²SCAN+rVV10 of a compound with moments on an open d shell can be several times too narrow.", "The magnetic orders were compared without spin–orbit coupling, which is strong on Re, and can change which is lowest.", "r²SCAN+rVV10 can choose the wrong magnetic order, or give one to a crystal that really has none."], "caution": "Some of these results are doubtful; see the notes after them.", "structure": {"cell": {"a": 9.196, "b": 8.463, "c": 4.797}, "sites": [["Re", "4c", 0.1275, 0.25, 0.0876], ["F", "4c", 0.0073, 0.25, 0.7793], ["F", "4c", 0.248, 0.25, 0.3964], ["F", "8d", 0.0139, 0.0941, 0.2389], ["F", "8d", 0.2413, 0.0938, 0.9386]], "relaxed_in": "r²SCAN+rVV10", "starting_structure": "a calculated one from the Materials Cloud three-dimensional crystals database, as copied in the data set Massive Atomic Diversity"}, "values": {"electron_mass_mₑ": 13, "electron_masses_by_direction_mₑ": {"along a": 11, "along b": 13, "along c": 16}, "electron_density_of_states_mass_mₑ": 9.7, "effective_density_of_conduction_states_at_300_K_per_cm3": 7.6e+20, "conduction_bottom_at": "Γ", "distance_to_the_next_conduction_band_of_its_spin_eV": 0.0, "distance_to_the_conduction_bottom_of_the_other_spin_eV": 0.37, "hole_mass_mₑ": 24, "hole_masses_by_direction_mₑ": {"along b": 18, "along a": 29, "along c": 30}, "hole_density_of_states_mass_mₑ": 12, "effective_density_of_valence_states_at_300_K_per_cm3": 1.1e+21, "valence_top_at": "near k = (0, 0, 0.32)", "distance_to_the_next_valence_band_of_its_spin_eV": 0.0, "distance_to_the_valence_top_of_the_other_spin_eV": "over 3"}, "ground_state": {"method": "r²SCAN+rVV10", "program": "dft", "energy_above_hull_meV_per_atom": 0, "magnetic_order": "ferromagnetic", "kind_of_order_is_decided_in_this_method": false}, "notes_on_the_results": {"notes": ["Holes, whose edge lies at a point near k = (0, 0, 0.32): 18.1 mₑ along b, 29.3 along a and 30.1 along c, with a harmonic mean of 24.5. Their density-of-states mass, that of one band with both spins which would hold as many carriers as all their valleys do, is 12.3 mₑ. At the edge's own wavevector, the next band of its spin lies 0.07 eV lower. Among the states within 0.1 eV of the edge, that vertical distance falls to zero. The other spin's edge lies about 3.75 eV lower.", "HSE06 puts the conduction bottom at zone-boundary point k = (0, 0.5, 0.5), so the electrons' masses may differ from these.", "The gap of these bands, 0.34 eV, is well under HSE06's, 1.80, so their edges may be other states than the real ones, or have other shapes.", "The remaining notes are on the crystal's structure and ground state.", "The magnetic order is undecided, since the lowest states are too close to rank with confidence.", "The gap depends on the order: in r²SCAN+rVV10 and on the same k-points, another state, with opposed spins and no net moment, has a gap that is 0.06 eV wider."], "on_the_method": {"known_error": "We have no test on magnets or on crystals of molecules or on bands as narrow as its electrons' and holes', whose masses depend strongly on the functional, and whose real carriers often hop as small polarons."}}, "run_times": {"this_property": ["r²SCAN+rVV10 single point with band energies, 6 runs (28 atoms, 120 k-points, spin-polarised): from 30 s (bands at 39 k-points) to 3.6 min (bands at 320 k-points) on 16 vCPUs (Intel Xeon), summing to 8.7 min.", "BoltzTraP2, band interpolation and Boltzmann transport (28 atoms, 18 bands, 189 irreducible k-points): 5 s on 4 vCPUs (Intel Xeon).", "Together these used 2.3 vCPU-hours."]}}